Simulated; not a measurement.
{"material": "amorphous La₀.₈Sr₀.₂O₁.₄ on 4H-SiC", "family": "amorphous insulators on GaN and silicon carbide", "design": {"channel": "4H-SiC", "host": "La", "guest": "Sr", "share": 0.2, "nitrogen": 0}, "what": "one cell of amorphous La₀.₈Sr₀.₂O₁.₄", "formula": "La32Sr8O56", "method": "Quenched from the melt with the learned potential PET-MAD, which also gave the vibrations, and relaxed with its cell in r²SCAN (our DFT code). The gap with vibrations is from one snapshot, so its difference from the gap at rest is noisy. A gap is at Γ. It passes over one filled level for every 20 anions, and up to as many empty ones that are spread over fewer than ten atoms. The optical permittivity is from r²SCAN in VASP.", "check_against_measurements": {"summary": "Barriers for holes were compared with 18 photoemission values from three groups, mostly of simple oxides on GaN. A change of insulator within one group's values was 0.63 eV off, against 1.03 eV for predicting no change, but among the metal oxides alone it was hardly better than predicting no change. Barriers for electrons failed the same check (1.6 eV off, no better than no change), and oxynitrides, the interface's own dipole and the other properties are unchecked.", "properties": {"barrier for holes": {"bar": "missed, with an error in a change of 0.63 eV, where 0.5 was allowed and predicting no change gives 1.03", "least_change_taken_as_resolved": "0.65 eV"}}, "failed": {"barrier for electrons": "an error in a change of 1.63 eV, against a bar of 0.50 and 1.60 for predicting no change"}}, "known_limit": "Against 12 measured cases on GaN and SiC, ten of this method's conduction edges were within about 0.8 eV, as often high as low. MgO's was about 3 eV too low, and that of an oxide of Al and Ti 1.5 eV too high. So a change in the barrier for electrons between insulators was no better than predicting none.", "caveats": ["By our own rule, a cell is partly crystallised if its cations' strongest Bragg peak is over half a perfect crystal's. Glassy ones have 0.15 to 0.4 of it, and some lie between.", "The hybrid's gaps of these glasses can miss those of real films by about 2 eV either way. Silica's is 9.9 eV against a measured 8.9 (Afanas'ev and Stesmans, 2000), and MgO's barriers on GaN are 2.3 eV for holes and 0.1 for electrons, against a measured 1.2 and 2.8 (Supardan and colleagues, 2019)."], "quench_ps": 14.1, "partly_crystallised": true, "density_g_cm3": 5.719, "optical_permittivity_zz": 3.995, "gap_ev": {"r2scan": 3.525, "hse06": 4.503, "dielectric_dependent_pbe0": 5.242, "dielectric_dependent_pbe0_with_vibrations": 4.995}, "cations": {"La": {"anions_around": 6.188, "median_bond_angstrom": 2.439}, "Sr": {"anions_around": 5.75, "median_bond_angstrom": 2.544}}, "largest_force_left_ev_angstrom": 0.036, "structure_from_learned_potential": {"lattice_angstrom": [[12.118, 0.0, 0.0], [0.0, 12.118, 0.0], [0.0, 0.0, 12.118]], "sites_fractional": [["O", 0.3207, 0.9717, 0.0622], ["La", 0.0057, 0.5278, 0.6736], ["O", 0.711, 0.6283, 0.226], ["Sr", 0.0855, 0.7715, 0.4824], ["La", 0.7726, 0.2932, 0.3439], ["O", 0.8726, 0.4359, 0.981], ["O", 0.5516, 0.5807, 0.771], ["La", 0.4574, 0.5229, 0.9576], ["O", 0.2666, 0.4977, 0.0274], ["O", 0.5097, 0.8403, 0.9762], ["O", 0.9244, 0.1929, 0.0562], ["O", 0.3844, 0.382, 0.8364], ["O", 0.4153, 0.2475, 0.4036], ["Sr", 0.879, 0.0461, 0.4552], ["La", 0.9857, 0.4981, 0.3793], ["La", 0.4971, 0.2678, 0.2276], ["O", 0.126, 0.1266, 0.7682], ["Sr", 0.1462, 0.9941, 0.9596], ["La", 0.1702, 0.7286, 0.8112], ["Sr", 0.8703, 0.0146, 0.1375], ["O", 0.4744, 0.6424, 0.1138], ["O", 0.5635, 0.069, 0.8386], ["La", 0.7907, 0.7741, 0.3423], ["La", 0.86, 0.5707, 0.1226], ["La", 0.7481, 0.0222, 0.8341], ["O", 0.1724, 0.9512, 0.5407], ["O", 0.0583, 0.5779, 0.1184], ["O", 0.1374, 0.7907, 0.9874], ["O", 0.9676, 0.3505, 0.7352], ["O", 0.0952, 0.5721, 0.5116], ["O", 0.7001, 0.1549, 0.4717], ["O", 0.7354, 0.6582, 0.9723], ["La", 0.0397, 0.9751, 0.6873], ["La", 0.5157, 0.1845, 0.5479], ["O", 0.1848, 0.5335, 0.7642], ["La", 0.3408, 0.7787, 0.0491], ["O", 0.3641, 0.6786, 0.875], ["O", 0.5835, 0.8231, 0.29], ["La", 0.7513, 0.521, 0.8481], ["La", 0.3281, 0.972, 0.644], ["O", 0.4825, 0.2284, 0.022], ["O", 0.0201, 0.7703, 0.6828], ["O", 0.9753, 0.6161, 0.8542], ["O", 0.9013, 0.8534, 0.4929], ["La", 0.7572, 0.2906, 0.0401], ["Sr", 0.8943, 0.7876, 0.9162], ["O", 0.6238, 0.4107, 0.9473], ["O", 0.7811, 0.9605, 0.3063], ["La", 0.3121, 0.404, 0.4211], ["La", 0.8102, 0.2712, 0.6434], ["La", 0.0419, 0.2609, 0.1986], ["O", 0.4819, 0.9887, 0.4988], ["O", 0.6125, 0.4051, 0.3407], ["La", 0.976, 0.2042, 0.8664], ["O", 0.7039, 0.9735, 0.0247], ["La", 0.5102, 0.0361, 0.0252], ["La", 0.5387, 0.5699, 0.2849], ["O", 0.9481, 0.9864, 0.8807], ["La", 0.0803, 0.4869, 0.9455], ["O", 0.7631, 0.2246, 0.8501], ["La", 0.2361, 0.5537, 0.1983], ["La", 0.5426, 0.2629, 0.8293], ["O", 0.8866, 0.4013, 0.2234], ["O", 0.6211, 0.3233, 0.652], ["La", 0.2393, 0.2821, 0.7434], ["La", 0.8162, 0.7562, 0.6319], ["Sr", 0.6557, 0.5052, 0.5471], ["La", 0.2665, 0.0271, 0.2371], ["La", 0.0585, 0.785, 0.1701], ["La", 0.6011, 0.0115, 0.3351], ["O", 0.9427, 0.1815, 0.325], ["O", 0.8673, 0.792, 0.121], ["O", 0.3047, 0.3907, 0.6028], ["O", 0.1323, 0.2987, 0.9325], ["La", 0.5313, 0.7711, 0.7983], ["O", 0.7266, 0.8346, 0.7787], ["O", 0.2091, 0.9097, 0.7835], ["La", 0.3694, 0.5488, 0.6834], ["O", 0.461, 0.0714, 0.221], ["O", 0.9657, 0.6803, 0.323], ["O", 0.8777, 0.0927, 0.664], ["O", 0.6821, 0.7059, 0.4984], ["La", 0.6527, 0.7826, 0.0966], ["O", 0.6772, 0.2004, 0.1987], ["O", 0.438, 0.5641, 0.4744], ["O", 0.2281, 0.1947, 0.1863], ["O", 0.3845, 0.163, 0.6909], ["Sr", 0.2981, 0.2995, 0.034], ["O", 0.3948, 0.4373, 0.234], ["O", 0.4046, 0.7823, 0.6558], ["Sr", 0.4936, 0.7764, 0.4766], ["O", 0.8486, 0.4017, 0.4945], ["O", 0.2436, 0.7486, 0.224], ["O", 0.0859, 0.9759, 0.1668], ["O", 0.8087, 0.5688, 0.6693], ["O", 0.1442, 0.4151, 0.3072]]}, "structure_after_r2scan": {"lattice_angstrom": [[11.569, -0.244, 0.015], [-0.244, 12.22, -0.497], [0.015, -0.497, 12.435]], "sites_fractional": [["O", 0.3163, 0.9597, 0.0658], ["La", 0.0059, 0.5179, 0.6512], ["O", 0.7159, 0.6165, 0.2381], ["Sr", 0.107, 0.7746, 0.4818], ["La", 0.7776, 0.2964, 0.3496], ["O", 0.8864, 0.4252, 0.9809], ["O", 0.5235, 0.5889, 0.7451], ["La", 0.4709, 0.5356, 0.9343], ["O", 0.2807, 0.5173, 0.0223], ["O", 0.5091, 0.8216, 0.9907], ["O", 0.9192, 0.1851, 0.0425], ["O", 0.3894, 0.366, 0.8601], ["O", 0.3739, 0.2282, 0.3838], ["Sr", 0.9032, 0.0555, 0.4543], ["La", 0.9971, 0.5029, 0.3709], ["La", 0.4913, 0.2553, 0.2307], ["O", 0.1213, 0.1552, 0.747], ["Sr", 0.1353, 0.0002, 0.9752], ["La", 0.1561, 0.746, 0.8085], ["Sr", 0.8574, 0.0297, 0.1566], ["O", 0.4727, 0.6368, 0.1277], ["O", 0.5382, 0.0024, 0.8286], ["La", 0.7939, 0.777, 0.3564], ["La", 0.8623, 0.565, 0.1234], ["La", 0.752, 0.0127, 0.8359], ["O", 0.184, 0.9532, 0.5523], ["O", 0.0658, 0.5915, 0.1179], ["O", 0.1169, 0.7976, 0.9895], ["O", 0.9375, 0.3714, 0.7515], ["O", 0.1458, 0.5369, 0.4985], ["O", 0.7022, 0.1686, 0.4728], ["O", 0.726, 0.64, 0.9812], ["La", 0.041, 0.9858, 0.686], ["La", 0.4922, 0.221, 0.5368], ["O", 0.1829, 0.5097, 0.75], ["La", 0.3276, 0.772, 0.0494], ["O", 0.3391, 0.6911, 0.866], ["O", 0.5883, 0.8178, 0.308], ["La", 0.7779, 0.5059, 0.8444], ["La", 0.3458, 0.9822, 0.659], ["O", 0.504, 0.2174, 0.0254], ["O", 0.0337, 0.7245, 0.6523], ["O", 0.9661, 0.6202, 0.8508], ["O", 0.9141, 0.867, 0.5101], ["La", 0.7456, 0.2878, 0.042], ["Sr", 0.8769, 0.7885, 0.935], ["O", 0.6245, 0.4113, 0.9367], ["O", 0.7877, 0.9618, 0.3236], ["La", 0.2985, 0.4081, 0.4134], ["La", 0.8045, 0.2656, 0.6339], ["La", 0.044, 0.2613, 0.1818], ["O", 0.4821, 0.9985, 0.5063], ["O", 0.5945, 0.389, 0.3723], ["La", 0.9721, 0.2259, 0.8619], ["O", 0.7119, 0.9694, 0.0173], ["La", 0.5132, 0.0221, 0.0255], ["La", 0.542, 0.557, 0.2958], ["O", 0.9502, 0.9662, 0.8597], ["La", 0.0921, 0.5039, 0.9366], ["O", 0.7461, 0.2104, 0.8584], ["La", 0.2528, 0.5666, 0.1956], ["La", 0.5417, 0.2478, 0.8305], ["O", 0.8829, 0.4017, 0.2223], ["O", 0.6223, 0.325, 0.6646], ["La", 0.2481, 0.3059, 0.7378], ["La", 0.8242, 0.749, 0.6347], ["Sr", 0.6241, 0.5107, 0.5724], ["La", 0.2659, 0.0401, 0.2382], ["La", 0.0548, 0.7941, 0.1791], ["La", 0.5983, 0.0102, 0.353], ["O", 0.9425, 0.1821, 0.309], ["O", 0.8572, 0.7845, 0.1373], ["O", 0.3584, 0.3852, 0.589], ["O", 0.1356, 0.3184, 0.9314], ["La", 0.5215, 0.7905, 0.8028], ["O", 0.7263, 0.8219, 0.7815], ["O", 0.2029, 0.9255, 0.7911], ["La", 0.346, 0.5796, 0.6539], ["O", 0.4712, 0.0584, 0.2211], ["O", 0.9763, 0.6855, 0.3358], ["O", 0.875, 0.0987, 0.6688], ["O", 0.6819, 0.7012, 0.5014], ["La", 0.6415, 0.7627, 0.1148], ["O", 0.6858, 0.2023, 0.2009], ["O", 0.4226, 0.5803, 0.4573], ["O", 0.2334, 0.1888, 0.1554], ["O", 0.3968, 0.1763, 0.6924], ["Sr", 0.3126, 0.3172, 0.0348], ["O", 0.3944, 0.4257, 0.2303], ["O", 0.3914, 0.7835, 0.6517], ["Sr", 0.4906, 0.7808, 0.4782], ["O", 0.8952, 0.3928, 0.4992], ["O", 0.2429, 0.7612, 0.2325], ["O", 0.0745, 0.9847, 0.1743], ["O", 0.8036, 0.5638, 0.6646], ["O", 0.1453, 0.4186, 0.2798]]}, "run_times": ["r²SCAN and HSE06 on the channel's crystal in our DFT code (8 atoms): 8 s on 16 vCPUs (Intel Xeon).", "melt, quench and vibrations of the glass with PET-MAD, 6 runs (96 atoms): 636 to 1,810 s each on 4 vCPUs (AMD EPYC, Intel Xeon).", "r²SCAN relaxation of the glass in our DFT code, 6 runs (96 atoms): 175 to 1,143 s each on 16 vCPUs (Intel Xeon).", "levels of the glass in our DFT code, once with HSE06 and twice with dielectric-dependent PBE0, 6 runs (96 atoms): 514 to 843 s each on 16 vCPUs (Intel Xeon).", "melt and quench of the insulator on the channel with PET-MAD, 10 runs (264 atoms): 719 to 1,829 s each on 16 vCPUs (AMD EPYC, Intel Xeon).", "r²SCAN relaxation of the stack in our DFT code, 10 runs (360 atoms): 271 to 690 s each on 16 vCPUs (AMD EPYC, Intel Xeon)."]}